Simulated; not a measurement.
{"formula": "K3Fe2H9", "space_group": "P6_3/mmc", "property": "refractive index and optical absorption", "method": {"name": "r²SCAN by independent particles, moved to HSE06's gap, without excitons, local fields, phonons or spin–orbit coupling", "program": "dft", "known_error": "We have no test on magnets, and in our tests on 54 other crystals with direct gaps over 1.2 eV, it missed the refractive index measured below the gap by 3% on average."}, "notes": ["HSE06 can open a false gap in a magnetic chalcogenide, pnictide or intermetallic compound of V, Cr, Fe, Co or Ni that is really a metal, or make a real gap far too wide: in one of our tests three times the measured one.", "The onsets share the error of HSE06's gap. In our tests on 44 magnetic insulators of 3d metals, HSE06 missed the measured gap, mostly an edge of absorption, by 0.7 eV on average, and was usually too wide.", "The remaining notes are on the crystal's structure and ground state.", "r²SCAN can choose the wrong magnetic order, or give one to a crystal that really has none.", "r²SCAN puts the magnetic metals Cr, Fe and Co too low in energy beside many of their compounds, so this crystal's energy above the hull may be too high."], "caution": "Some of these results are doubtful; see the notes after them.", "values": {"refractive_index_at_long_wavelengths": 1.78, "electronic_permittivity": 3.19, "refractive_index_at_589_nm": 1.86, "refractive_index_at_589_nm_by_polarisation": {"across c": 1.67, "along c": 2.24}, "birefringence_at_long_wavelengths": 0.4, "birefringence_at_589_nm": 0.564, "abbe_number": 9.1, "onset_of_direct_absorption_at_1_per_μm_eV": 2.96, "onset_above_band_gap_eV": 0.04, "onset_of_direct_absorption_at_10_per_μm_eV": 3.14, "direct_absorption_at_589_nm_per_μm": 0, "efficiency_of_an_ideal_solar_cell_0.5_μm_thick_by_direct_absorption_percent": 3.7}, "structure": {"cell": {"a": 5.653, "c": 13.577}, "sites": [["K", "2b", 0, 0, 0.25], ["K", "4f", "1/3", "2/3", 0.0816], ["Fe", "4f", "1/3", "2/3", 0.6717], ["H", "6h", 0.5312, 0.0624, 0.25], ["H", "12k", 0.2064, 0.4128, 0.6032]], "relaxed_in": "r²SCAN", "starting_structure": "a guess, made by putting other elements into another crystal's structure, and relaxing or resizing it with learned potentials"}, "ground_state": {"method": "r²SCAN", "program": "dft", "energy_above_hull_meV_per_atom": 1, "magnetic_order": "antiferromagnetic", "kind_of_order_is_decided_in_this_method": false}, "notes_on_the_results": {"notes": ["Every transition is moved up by 2.07 eV, which makes the least direct gap 2.96 eV, as in HSE06. The band gap in HSE06 is 2.92 eV, and without phonons nothing is absorbed between the two. The spectrum's run in the DFT code moved the transitions up by 1.07 eV, and our own script moved them from there to HSE06's direct gap, keeping their dipoles and finding the change in ε₁ by the Kramers–Kronig relation.", "The transition across r²SCAN's least direct gap is forbidden or nearly so: its Kane energy 2|p|²/m is under 0.01 eV. No transition at that point up to 3.0 eV higher has a mean Kane energy of 1 eV.", "Some polarisation reaches 1 per μm at 2.96 eV, and each has done so by 3.04 eV. But they don't all reach it at once until 3.79 eV. By axis, it is first reached at 2.96 eV across c and 3.03 eV along c.", "Up to 10 eV, the mean ε₂, smoothed by 0.1 eV, has 5 peaks, of which the lowest in energy and the most prominent are 4.2 at 3.2 eV, 4.7 at 4.3 eV, 3.5 at 7.1 eV and 4.2 at 8.4 eV.", "The mean indices, the absorption, its onsets and the efficiency are from n and k averaged over the three principal polarisations, whose permittivities are the eigenvalues of the complex tensor. The electronic permittivity is the mean of those eigenvalues in the static limit, and so needn't be the mean index squared.", "Sunlight (AM1.5G) offers 2.3 mA/cm² above the band gap of 2.92 eV, of which a film 500 nm thick on a mirror, with no reflection at its front, absorbs 1.5. With only the radiative loss of a perfect absorber with that gap, a film's efficiency would be 3.7%. That is as uncertain as the absorption near the edge.", "At photon energies where a polarisation has a negative ε₁ and an ε₂ under 0.05, it reflects light and hardly absorbs it, so its k counts as zero in the absorption, the onsets and the efficiency. That holds for a uniform film, and for these smeared lines, which have no far tails. Lines with tails could absorb much of that light, and so could a film of very fine grains, unless all three ε₁ are negative. Counting that k would raise the efficiency from 3.7 to 4.0%.", "The shift exceeds the gap that it corrects, so the strength of the absorption near the edge is uncertain. Where that absorption is strong, the index is uncertain too, even at long wavelengths. In a magnet one shift for all transitions is crude, and those within an ion's own shell, which colour many such crystals, are missing. Its magnetic order, with its orbitals, has less symmetry than the given structure, and so adds to any difference between polarisations. Domains, or warmth, would average that part out.", "The order of its spins splits polarisations that the given structure makes alike, so the spread of the onsets is unsure, and the birefringence may owe something to that order.", "The remaining notes are on the crystal's structure and ground state.", "The magnetic order is undecided, since the lowest states are too close to rank with confidence.", "In its magnetic order, a distortion shifts atoms by up to 0.06 Å, which is averaged out in the structure that is given.", "Without a U, the gap in r²SCAN of a compound with moments on an open d shell can be several times too narrow."]}, "run_times": {"this_property": ["HSE06 single point with band energies, 2 runs (56 atoms, 18 k-points, bands at 7 k-points, spin-polarised): 21 to 60 min each on 32 vCPUs (Intel Xeon).", "PBEsol+U single point (56 atoms, 4 k-points, spin-polarised): 37 s on 4 vCPUs (Intel Xeon).", "PBEsol+U search for the lowest filling of the orbitals (56 atoms, 4 k-points, spin-polarised, light settings): 32 min on 4 vCPUs (Intel Xeon).", "PBEsol+U single point (56 atoms, 4 k-points, spin-polarised): 14 s on 16 vCPUs (Intel Xeon).", "r²SCAN single point with independent-particle optics (56 atoms, 60 k-points, 30-point k-mesh for the optics, 338 bands, k·p interpolation between the k-points, spin-polarised): 79 s on 16 vCPUs (AMD EPYC).", "r²SCAN single point with independent-particle optics (56 atoms, 60 k-points, 1 k-point for the optics, 111 empty bands, spin-polarised): 2.4 min on 16 vCPUs (Intel Xeon).", "Together these used 46 vCPU-hours.", "Of these, the runs added for an absorption spectrum (methods run: r²SCAN) used 59 vCPU-minutes.", "A calculation may also rest on runs that weren't added for it."]}}